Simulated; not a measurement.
{"formula": "Tl2NpF6", "space_group": "Cmcm", "property": "Bader charges", "method": {"name": "r²SCAN+U (U = 1 eV on Np), with Bader's analysis of the density", "program": "our DFT code", "known_error": "In our tests on over 100 crystals, our DFT code's and VASP's mean charges of an element differed by 0.01 e in the median, and by about 0.3 e at most, in perchlorates, where our DFT code's match a calculation with all the electrons."}, "notes": ["A Bader charge is not an oxidation state: in a salt it's usually smaller, and in an alloy it also counts how the atoms share the space.", "Our own script averages the atoms' charges, and gives any maximum of the density on a bond between two like atoms of a non-metal or metalloid to those atoms.", "The values leave out spin–orbit coupling.", "The remaining notes are on the crystal's structure and ground state.", "The ground state's moments on neptunium are the spins alone, without the orbital moments that spin–orbit coupling brings. The real moments on neptunium, and their order, may be quite different, or they may vanish.", "With spin–orbit coupling a gap in r²SCAN+U is usually too narrow, so it needn't be nearer the real one than the gap without.", "r²SCAN+U can choose the wrong magnetic order, or give one to a crystal that really has none."], "caution": "The crystal's structure or ground state is in some doubt; see the notes after the results.", "values": {"mean_charges_e": {"Tl": 0.89, "Np": 2.83, "F": -0.77}, "mean_basin_volumes_Å3": {"Tl": 27.5, "Np": 15.2, "F": 14.5}}, "structure": {"cell": {"a": 6.996, "b": 11.983, "c": 7.488}, "sites": [["Tl", "8f", 0, 0.1542, 0.0033], ["Np", "4c", 0, 0.447, 0.25], ["F", "8f", 0, 0.3974, 0.5415], ["F", "8g", 0.1932, 0.2991, 0.25], ["F", "8g", 0.2087, 0.02, 0.25]], "relaxed_in": "r²SCAN+U (U = 1 eV on Np)", "starting_structure": "a calculated one from the Materials Project"}, "ground_state": {"method": "r²SCAN+U", "program": "our DFT code", "energy_above_hull_meV_per_atom": 0, "magnetic_order": "ferromagnetic", "kind_of_order_is_decided_in_this_method": false}, "notes_on_the_results": {"notes": ["The remaining notes are on the crystal's structure and ground state.", "The magnetic order is undecided, since the lowest states are too close to rank with confidence."]}, "run_times": {"this_property": ["Our DFT code, r²SCAN+U single point with Bader charges (18 atoms, 180 k-points, spin-polarised): 40 s on 16 vCPUs (Intel Xeon)."]}}